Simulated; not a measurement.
{"formula": "PrNi2B2C", "space_group": "I4/mmm", "property": "optical response and colour of a metal", "method": {"name": "r²SCAN", "program": "our DFT code", "known_error": "In our tests on 21 metals, its reflectance near 633 nm missed the measured one by 4 percentage points in the median, but by 19 to 28 in copper, TiN and AuAl₂, and in an earlier test by 38 in VN."}, "notes": ["The spectrum is that of independent particles, without local fields or spin–orbit coupling. The free electrons' damping isn't calculated, but taken as 0.1 eV. The transitions between bands are smeared by 0.1 eV, and their lifetimes, which would smooth peaks and dips, are left out.", "A reflectance is a flat surface's at normal incidence, and the colour is that of its mirror reflection in daylight. They and ε are means over polarisations. The film is free-standing and has that mean ε, and the sunlight is AM1.5G. The sphere is far smaller than the wavelength, and a value for a range is a mean over photon energy.", "The lowest plasmon is taken as the first energy at which ε₁ rises through zero with an ε₂ under 2, or under 5 if that zero is sharp. The strongest peak of energy loss can lie far higher. Over 8 eV ε₁ often grazes zero, so the plasmon can be many eV wide, and another zero could have counted. Its energy hasn't been tested against measurement."], "values": {"unscreened_plasma_energy_of_free_electrons_eV": 4.76, "least_unscreened_plasma_energy_over_polarisations_eV": 4.1, "polarisation_of_plasmon_and_onset": "across c", "lowest_plasmon_eV": 13.94, "interband_onset_eV": null, "reflectance_percent": {"450 nm": 53, "550 nm": 48, "633 nm": 46, "650 nm": 46}, "permittivity_at_633_nm": {"ε1": 6.4, "ε2": 18}, "interband_ε2": {"0.5 eV": 12, "0.75 eV": 7.9, "1 eV": 10, "1.25 eV": 12, "1.5 eV": 15, "2 eV": 18, "3 eV": 12, "5 eV": 6.0}, "colour_CIELAB": {"L*": 75, "a*": 0, "b*": -4, "C*": 4}, "sunlight_absorbed_by_an_opaque_piece_percent": 47, "daylight_through_a_10_nm_film_percent": 23, "width_of_hyperbolic_range_eV": 0.18, "absorption_of_a_small_sphere_in_water_um2_per_um3": {"400 to 700 nm": 16, "700 to 1350 nm": 8.3}, "mean_interband_ε2_from_800_to_2500_nm": 11}, "structure": {"cell": {"a": 3.717, "c": 9.913}, "sites": [["Pr", "2a", 0, 0, 0], ["Ni", "4d", 0, 0.5, 0.25], ["B", "4e", 0, 0, 0.3491], ["C", "2b", 0, 0, 0.5]], "relaxed_in": "r²SCAN", "starting_structure": "a calculated one from the Materials Project"}, "ground_state": {"method": "r²SCAN", "program": "our DFT code", "energy_above_hull_meV_per_atom": 0, "magnetic_order_without_4f_moments": "none"}, "notes_on_the_results": {"notes": ["Our DFT code found the electrons' ground state again for the spectrum, with its own PAW datasets, at the structure that an earlier build had relaxed. The spectrum's ε₁ includes, at each photon energy, the part from the empty bands above those that are summed, and from the atoms' cores where their datasets allow that.", "The free electrons' plasma energy is 4.76 eV (5.1 across c and 4.1 along c). The plasmon is given for light polarised across c, where the crystal conducts best. That polarisation's ε₁ first rises through zero at 1.46 eV, but with an ε₂ of 11 that is too damped to count as a plasmon. The lowest zero that is sharp, or has little loss, is the plasmon at 13.94 eV.", "Up to 8 eV, the mean ε₂ of the transitions between bands has a local peak of 20 at 2.4 eV. For light polarised across c, the ε₂ of the transitions between bands is already over 1 at 0.3 eV, the lowest energy that is looked at, so no onset is given. A clear window, in which it stays under 1 just above the plasmon, is looked for only where the plasmon lies under 5 eV.", "At 633 nm, by axis, ε is 3.1 + 12i across c and 13 + 30i along c. Depending on the polarisation, it reflects 41% across c and 56% along c, a contrast of 15 points.", "The absorption of a small sphere of it in water has no strong, clear peak between 0.5 and 5 eV, but rises to 56 μm² per μm³ by 5 eV. The sphere's plasmon needs ε₁ near −3.5 and a small ε₂.", "From 0.90 eV to 1.08 eV the crystal is hyperbolic: ε₁ is negative for one polarisation and positive for another, and in both larger in size than ε₂. The loss matters least at 0.98 eV, where ε is −16 + 13i across c and 14 + 11i along c. Its lower end is set by the positive ε₁, and just beyond it ε is 7.9 + 8.2i along c. Its upper end is set by the negative ε₁, and just beyond it ε is −11 + 11i across c.", "The 4f electrons of Pr are held in the core, so their absorption is missing.", "ε₁ only grazes zero at the plasmon of 13.94 eV, so a small change in ε₁ would remove that crossing. At energies just above the plasmon it stays under 0.05, and it turns negative again at 14.18 eV. Its widest positive stretch after that is from 17.39 eV to the spectrum's end, at 24.00 eV.", "The remaining notes are on the crystal's structure and ground state.", "Pr is calculated as trivalent, with its 4f electrons held in the core, so their moment and levels are left out. For the structure and ground state, its PAW file is pslibrary's, regenerated with an added f projector that was set by agreement with VASP."]}, "run_times": {"this_property": ["Our DFT code, r²SCAN single point with independent-particle optics (6 atoms, 864 k-points, 39 empty bands, k·p interpolation between the k-points): 10 s on 16 vCPUs (Intel Xeon)."]}}